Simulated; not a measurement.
{"formula": "Au2PdIn", "space_group": "F-43m", "property": "orbital make-up of the electronic states", "method": {"name": "r²SCAN, with Löwdin's projections of the states", "program": "our DFT code", "known_error": "In our tests on 61 crystals, our DFT code and VASP agreed within 0.05 eV on a centre and 1 point on a share nine times in ten, but another choice of orbitals often changes a share by 10 to 60% of itself, and typically moves a centre by 0.1 eV, or by 0.3 for an early metal's d and 0.7 for a metal's p."}, "notes": ["Our DFT code projects the states on free atoms' orbitals, made orthogonal by Löwdin's method, and our own script averages over energy, so counts and shares are approximate.", "A shell's centre is the mean energy of the middle 80% of its filled states, over all its element's atoms, and its marks are the means around their 10% and 90% points. Its count includes its share of the bonds, so a formally empty shell has one too.", "Energies are from the Fermi level, and states are counted down to −12 eV, or −17 for In 5s and In 5p. A shell may have gaps between its marks, so its centre is a mean and needn't be a level. Weight in a distant band can pull a mark far out, and the centre too.", "Densities of states are of both spins, and are converged to about 5%, except beside narrow peaks and in dips. Those at the Fermi level are averaged over about 0.1 eV, so beside a steep edge they take in its tail.", "The rest of the states lies in shells that aren't named, such as most elements' outer s, or in no orbital, as between the atoms. Most metals' empty p shells aren't projected on, so their neighbours' counts and shares take in part of that weight.", "These states are calculated without spin–orbit coupling, which would split Au 5d and In 5p."], "caution": "The crystal's structure or ground state is in some doubt; see the notes after the results.", "values": {"filled_shells": {"Au 5d": {"electrons_per_atom": 9.7, "centre_eV": -4.74, "lower_mark_eV": -6.2, "upper_mark_eV": -2.7}, "Pd 4d": {"electrons_per_atom": 9.4, "centre_eV": -2.72, "lower_mark_eV": -5.0, "upper_mark_eV": -1.6}, "In 5s": {"electrons_per_atom": 1.2, "centre_eV": -6.47, "lower_mark_eV": -8.8, "upper_mark_eV": -1.8}, "In 5p": {"electrons_per_atom": 2.3, "centre_eV": -3.92, "lower_mark_eV": -7.1, "upper_mark_eV": -0.6}}, "states_at_the_fermi_level_per_eV_per_atom": 0.31, "mean_states_per_eV_per_atom_in_ranges_from_the_fermi_level": {"−1.5 to 0 eV": 0.37, "−0.3 to 0 eV": 0.33, "0 to 0.3 eV": 0.31, "0 to 1.5 eV": 0.29}, "shares_at_the_fermi_level_percent": {"In 5p": 33, "Pd 4d": 20, "Au 5d": 14, "In 5s": 8, "the rest": 25}, "states_at_the_fermi_level_per_eV_per_atom_of_its_element": {"Au 5d": 0.089, "Pd 4d": 0.25, "In 5s": 0.098, "In 5p": 0.41}}, "structure": {"cell": {"a": 6.544}, "sites": [["Au", "4a", 0, 0, 0], ["Au", "4c", 0.25, 0.25, 0.25], ["Pd", "4b", 0.5, 0.5, 0.5], ["In", "4d", 0.75, 0.75, 0.75]], "relaxed_in": "r²SCAN", "starting_structure": "a calculated one from the Open Quantum Materials Database"}, "ground_state": {"method": "r²SCAN", "program": "our DFT code", "energy_above_hull_meV_per_atom": 34, "magnetic_order": "none"}, "notes_on_the_results": {"notes": ["Within 1.5 eV of the Fermi level the density of states, per eV and atom and averaged over about 0.1 eV, is highest (0.45) at −1.20 eV. Within 1.5 eV of the Fermi level it is lowest (0.27) at +1.20 eV.", "The remaining notes are on the crystal's structure and ground state.", "Another structure of this formula, one from Alexandria in space group P4/mmm, lies 31 meV per atom below the crystal."]}, "run_times": {"this_property": ["Our DFT code, r²SCAN single point with density of states (4 atoms, 9×9×9 k-mesh, 17×17×17 k-mesh for the density of states): 29 s on 4 vCPUs (Intel Xeon)."]}}